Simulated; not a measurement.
{"formula": "SrCo2GaN", "space_group": "Cmcm", "property": "altermagnetism and spin splitting", "method": {"name": "r²SCAN", "program": "dft", "known_error": "Its classing of a given order agreed with a second analysis for all 137 antiferromagnets in our tests, so it is as sure as the calculated order and structure."}, "notes": ["The remaining notes are on the crystal's structure and ground state.", "r²SCAN can give a metal moments that are too large, or that the real one lacks, and can choose the wrong order.", "r²SCAN puts the magnetic metals Cr, Fe and Co too low in energy beside many of their compounds, so this crystal's energy above the hull may be too high."], "values": {"is_altermagnet": false, "largest_spin_moment_within_a_sphere_μB": 1.37, "best_other_order_less_best_altermagnet_meV_per_magnetic_atom": -159}, "structure": {"cell": {"a": 4.008, "b": 10.888, "c": 6.845}, "sites": [["Sr", "4c", 0, 0.4487, 0.25], ["Co", "8f", 0, 0.1567, 0.0669], ["Ga", "4c", 0, 0.7294, 0.25], ["N", "4a", 0, 0, 0]], "relaxed_in": "r²SCAN", "starting_structure": "a calculated one from the Alexandria database"}, "ground_state": {"method": "r²SCAN", "program": "dft", "energy_above_hull_meV_per_atom": 105, "magnetic_order": "antiferromagnetic"}, "notes_on_the_results": {"notes": ["In the calculated order, spins are parallel out to 3.00 Å, and opposed in all of the Co–Co pairs at 3.53 Å and in none at 4.01 Å. The real crystal's pattern can be another.", "It isn't an altermagnet, since a translation takes one spin's atoms to the other's, which makes the two spins' bands the same at every k-point. Of the orders that were searched, the best altermagnet lies 159 meV per Co higher. That compares the best order of each sort on the structure and k-points of the search's rougher runs, and so leaves out what each gains by relaxing."]}}